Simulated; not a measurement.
{"material": "Sr₀.₅Ca₀.₅TiO₃/NaTaO₃ on Sr₀.₅Ca₀.₅TiO₃(001)", "family": "junctions of perovskite oxides", "design": {"substrate": "Sr0.5Ca0.5TiO3", "face": "001", "first": "Sr0.5Ca0.5TiO3", "second": "NaTaO3"}, "junction": "Sr₀.₅Ca₀.₅TiO₃/NaTaO₃ on Sr₀.₅Ca₀.₅TiO₃(001)", "structure": "perovskite", "substrate": "Sr₀.₅Ca₀.₅TiO₃", "face": "(001)", "method": {"program": "dft", "version": "0.2.0 for most permittivities and relaxations of superlattices", "settings": "PAW at 520 eV. Each layer is relaxed in r²SCAN as a strained bulk crystal. Its band edges are those of a dielectric-dependent hybrid, which is PBE0 with its share of exact exchange set once to the inverse of the layer's electronic permittivity in r²SCAN. r²SCAN adds the shifts from a finer k-mesh and from spin–orbit coupling. The potentials at the atoms of an r²SCAN superlattice line up the two layers, whose middles are held while the interfaces relax, and the barriers are the mean of its two interfaces'."}, "check_against_measurements": {"summary": "The barrier for holes was compared with five measured junctions (Schafranek et al., 2011; Treske et al., 2015; Baniecki et al., 2017; Kim et al., 2019; Hoffmann et al., 2026), which are too few for a verdict. Two of the five are photoemission values that their authors think 0.3 and 0.4 eV too small, and two more junctions were left out since laboratories disagree. Its mean error was 0.58 eV in a value, more than the measured values' mean size of 0.34 eV, and 0.43 eV in a change between two junctions, which beats predicting no change (0.73 eV) only through one of the five. Two barriers calculated as 1.1 eV were measured as 0.16 and 0.30 eV, and one calculated as −0.54 eV as 0.15 eV. HSE06, which hadn't been chosen beforehand, did better on the same five, with 0.37 eV in a value and 0.16 eV in a change. The barrier for electrons did worse than predicting no change, with a mean error of 1.2 eV on six junctions, whose values were derived from valence offsets and gaps, or from tunnelling fits that their authors call underestimates (Kim et al., 2017 and 2019; Cho et al., 2021). Alloys and the gaps are unchecked.", "properties": {"barrier for holes": {"bar": "missed, with too few cases, an error in a change of 0.43 eV, against a bar of 0.35 and 0.73 for predicting no change, and an error in a value of 0.58 eV, against a bar of 0.17", "least_change_taken_as_resolved": "0.75 eV"}}, "failed": {"barrier for electrons": "an error in a change of 0.83 eV, against a bar of 0.13 and 0.27 for predicting no change"}}, "warnings": "An alloy is one small ordered cell, the interfaces are undoped, and the atoms don't vibrate. Whether a layer could be grown, or would relax its strain, separate or take another structure, is untested. Each bulk layer keeps a centre of inversion, so a ferroelectric is calculated unpolarised. The superlattice's free planes can polarise. In five junctions with a titanate, barring their moves in the plane changed the r²SCAN line-up by up to 0.05 eV. Relaxed in the DFT code's r²SCAN, eleven alloys' lattice constants lay from 0.1% below to 0.8% above the interpolated ones, so an alloy's strains can be out by that much. Two B cations in equal amounts are in rock-salt order, whose gap may be far from a random alloy's. The layers share an AO plane at one interface and a BO₂ plane at the other, and the barriers are the mean of the two. Those planes leave no charge even where the cations' valences differ, so any electron gas is left out.", "definitions": "The barrier for electrons is the second layer's conduction edge less the first's, and that for holes is the first's valence edge less the second's. Of the four methods, the last is the result, and the only one that the check against measurements speaks of. The substrate only sets the lattice in the plane. Strain is positive under tension, against a lattice that in an alloy is interpolated linearly between calculated ones.", "barriers_from_the_first_layer_into_the_second_eV": {"r²SCAN": {"electrons": 0.311, "holes": 0.413}, "HSE06": {"electrons": 0.196, "holes": 0.418}, "dielectric-dependent hybrid": {"electrons": 0.339, "holes": 0.606}, "that hybrid with spin–orbit coupling": {"electrons": 0.229, "holes": 0.612}}, "calculated_alignment": "straddling (type I)", "layers": [{"material": "Sr₀.₅Ca₀.₅TiO₃", "is_an_ordered_model_of_an_alloy": true, "strains_along_the_cell_vectors_in_the_plane_percent": [0.0, 0.0], "principal_strains_in_the_plane_percent": [0.0, 0.0], "strain_along_the_growth_percent": 0.26, "mean_bonds_A": {"Ti–O": 1.958}, "mean_B_O_B_angles_degrees": {"in the plane": 162.3, "across the plane": 162.0}, "electronic_permittivity_r2scan": 5.66, "share_of_exact_exchange": 0.177, "orbitals_of_the_edges_r2scan": {"valence": {"O 2p": 0.995}, "conduction": {"O 2p": 0.026, "Ti 3d": 0.974}}, "gap_eV": {"r²SCAN": 2.484, "HSE06": 3.575, "dielectric-dependent hybrid": 3.65, "that hybrid with spin–orbit coupling": 3.646}, "structure_before_relaxing_A": {"symbols": ["O", "O", "O", "O", "O", "O", "O", "O", "O", "O", "O", "O", "Ti", "Ti", "Ti", "Ti", "Sr", "Ca", "Sr", "Ca"], "cell": [[5.462, 0.0, 0.0], [0.0, 5.462, 0.0], [0.0, 0.0, 7.725]], "positions": [[1.22895, 1.50205, -0.193111], [3.95995, 1.22895, 0.193111], [1.50205, 4.23305, -0.193111], [4.23305, 3.95995, 0.193111], [0.27312, 0.0, 1.93125], [2.45788, 2.731, 1.93125], [1.22895, 1.50205, 4.055611], [3.95995, 1.22895, 3.669389], [1.50205, 4.23305, 4.055611], [4.23305, 3.95995, 3.669389], [-0.27312, 0.0, 5.79375], [3.00412, 2.731, 5.79375], [0.0, 0.0, 0.0], [2.731, 2.731, 0.0], [0.0, 0.0, 3.8625], [2.731, 2.731, 3.8625], [2.731, 0.0, 1.93125], [0.0, 2.731, 1.93125], [2.731, 0.0, 5.79375], [0.0, 2.731, 5.79375]]}, "structure_after_relaxing_A": {"symbols": ["O", "O", "O", "O", "O", "O", "O", "O", "O", "O", "O", "O", "Ti", "Ti", "Ti", "Ti", "Sr", "Ca", "Sr", "Ca"], "cell": [[5.462, 0.0, 0.0], [0.0, 5.462, 0.0], [0.0, 0.0, 7.745018]], "positions": [[1.190529, 1.540457, 7.44701], [3.945173, 1.21418, -0.001865], [1.516827, 4.24782, 7.746883], [4.271471, 3.921543, 0.298008], [0.170829, 0.255725, 1.936255], [2.477437, 2.557634, 1.936255], [1.190529, 1.540457, 4.170517], [3.945173, 1.21418, 3.874374], [1.516827, 4.24782, 3.870644], [4.271471, 3.921543, 3.574501], [5.291171, -0.255725, 5.808764], [2.984563, 2.904366, 5.808764], [0.0, 0.0, -0.0], [2.731, 2.731, -0.0], [0.0, 0.0, 3.872509], [2.731, 2.731, 3.872509], [2.78313, -0.051185, 1.936255], [0.065265, 2.66761, 1.936255], [2.67887, 0.051185, 5.808764], [-0.065265, 2.79439, 5.808764]]}}, {"material": "NaTaO₃", "is_an_ordered_model_of_an_alloy": false, "strains_along_the_cell_vectors_in_the_plane_percent": [-0.51, -0.51], "principal_strains_in_the_plane_percent": [-0.51, -0.51], "strain_along_the_growth_percent": 0.35, "mean_bonds_A": {"Ta–O": 1.979}, "mean_B_O_B_angles_degrees": {"in the plane": 155.4, "across the plane": 158.6}, "electronic_permittivity_r2scan": 4.75, "share_of_exact_exchange": 0.211, "orbitals_of_the_edges_r2scan": {"valence": {"O 2p": 0.992, "Ta 5d": 0.005}, "conduction": {"O 2p": 0.016, "Ta 5d": 0.983}}, "gap_eV": {"r²SCAN": 3.208, "HSE06": 4.19, "dielectric-dependent hybrid": 4.595, "that hybrid with spin–orbit coupling": 4.487}, "structure_before_relaxing_A": {"symbols": ["O", "O", "O", "O", "O", "O", "O", "O", "O", "O", "O", "O", "Ta", "Ta", "Ta", "Ta", "Na", "Na", "Na", "Na"], "cell": [[5.462, 0.0, 0.0], [0.0, 5.462, 0.0], [0.0, 0.0, 7.788859]], "positions": [[1.22895, 1.50205, -0.194697], [3.95995, 1.22895, 0.194697], [1.50205, 4.23305, -0.194697], [4.23305, 3.95995, 0.194697], [0.273134, 0.0, 1.947215], [2.457866, 2.731, 1.947215], [1.22895, 1.50205, 4.089127], [3.95995, 1.22895, 3.699732], [1.50205, 4.23305, 4.089127], [4.23305, 3.95995, 3.699732], [-0.273134, 0.0, 5.841644], [3.004134, 2.731, 5.841644], [0.0, 0.0, 0.0], [2.731, 2.731, 0.0], [0.0, 0.0, 3.89443], [2.731, 2.731, 3.89443], [2.731, 0.0, 1.947215], [0.0, 2.731, 1.947215], [2.731, 0.0, 5.841644], [0.0, 2.731, 5.841644]]}, "structure_after_relaxing_A": {"symbols": ["O", "O", "O", "O", "O", "O", "O", "O", "O", "O", "O", "O", "Ta", "Ta", "Ta", "Ta", "Na", "Na", "Na", "Na"], "cell": [[5.462, 0.0, 0.0], [0.0, 5.462, 0.0], [0.0, 0.0, 7.791905]], "positions": [[1.131083, 1.597935, 7.529283], [3.862083, 1.133065, 0.262621], [1.599917, 4.328935, 7.529283], [4.330917, 3.864065, 0.262621], [0.360154, 0.078782, 1.947976], [2.370846, 2.809782, 1.947976], [1.131083, 1.597935, 4.158574], [3.862083, 1.133065, 3.633331], [1.599917, 4.328935, 4.158574], [4.330917, 3.864065, 3.633331], [5.101846, -0.078782, 5.843929], [3.091154, 2.652218, 5.843929], [0.0, 0.0, 0.0], [2.731, 2.731, 0.0], [0.0, 0.0, 3.895952], [2.731, 2.731, 3.895952], [2.741496, -0.134295, 1.947976], [-0.010496, 2.596705, 1.947976], [2.720504, 0.134295, 5.843929], [0.010496, 2.865295, 5.843929]]}}], "superlattice": {"thicknesses_A": {"NaTaO₃": 21.4, "Sr₀.₅Ca₀.₅TiO₃": 25.2}, "atoms_held": [1, 3, 6, 8, 11, 14, 17, 20, 23, 26, 29, 31, 34, 36, 39, 42, 45, 48, 51, 53, 56, 59, 63, 66, 70, 73, 76, 79, 82, 85, 89, 92, 95, 98, 102, 105, 108, 111, 115, 118], "structure_before_relaxing_A": {"symbols": ["O", "O", "O", "O", "O", "O", "O", "O", "O", "O", "O", "O", "O", "O", "O", "O", "O", "O", "O", "O", "O", "O", "O", "O", "O", "O", "O", "O", "O", "O", "O", "O", "O", "Ta", "Ta", "Ta", "Ta", "Ta", "Ta", "Ta", "Ta", "Ta", "Ta", "Ta", "Na", "Na", "Na", "Na", "Na", "Na", "Na", "Na", "Na", "Na", "Na", "O", "O", "O", "O", "O", "O", "O", "O", "O", "O", "O", "O", "O", "O", "O", "O", "O", "O", "O", "O", "O", "O", "O", "O", "O", "O", "O", "O", "O", "O", "O", "O", "O", "O", "O", "O", "O", "O", "O", "Ti", "Ti", "Ti", "Ti", "Ti", "Ti", "Ti", "Ti", "Ti", "Ti", "Ti", "Ti", "Ti", "Sr", "Sr", "Sr", "Ca", "Ca", "Ca", "Sr", "Sr", "Sr", "Sr", "Ca", "Ca", "Ca"], "cell": [[5.462, 0.0, 0.0], [0.0, 5.462, 0.0], [0.0, 0.0, 46.599047]], "positions": [[1.131083, 1.597935, 46.336425], [1.131083, 1.597935, 7.529283], [1.131083, 1.597935, 15.321188], [3.862083, 1.133065, 8.054526], [3.862083, 1.133065, 15.846431], [1.599917, 4.328935, 46.336425], [1.599917, 4.328935, 7.529283], [1.599917, 4.328935, 15.321188], [4.330917, 3.864065, 8.054526], [4.330917, 3.864065, 15.846431], [0.360154, 0.078782, 1.947976], [0.360154, 0.078782, 9.739881], [0.360154, 0.078782, 17.531786], [2.370846, 2.809782, 1.947976], [2.370846, 2.809782, 9.739881], [2.370846, 2.809782, 17.531786], [1.131083, 1.597935, 4.158574], [1.131083, 1.597935, 11.950479], [1.131083, 1.597935, 19.742384], [3.862083, 1.133065, 3.633331], [3.862083, 1.133065, 11.425236], [3.862083, 1.133065, 19.217141], [1.599917, 4.328935, 4.158574], [1.599917, 4.328935, 11.950479], [1.599917, 4.328935, 19.742384], [4.330917, 3.864065, 3.633331], [4.330917, 3.864065, 11.425236], [4.330917, 3.864065, 19.217141], [5.101846, 5.383218, 5.843929], [5.101846, 5.383218, 13.635834], [3.091154, 2.652218, 5.843929], [3.091154, 2.652218, 13.635834], [3.091154, 2.652218, 21.427739], [-0.0, -0.0, 0.0], [-0.0, -0.0, 7.791905], [-0.0, -0.0, 15.58381], [2.731, 2.731, 7.791905], [2.731, 2.731, 15.58381], [-0.0, -0.0, 3.895952], [-0.0, -0.0, 11.687857], [-0.0, -0.0, 19.479762], [2.731, 2.731, 3.895952], [2.731, 2.731, 11.687857], [2.731, 2.731, 19.479762], [2.741496, 5.327705, 1.947976], [2.741496, 5.327705, 9.739881], [2.741496, 5.327705, 17.531786], [5.451504, 2.596705, 1.947976], [5.451504, 2.596705, 9.739881], [5.451504, 2.596705, 17.531786], [2.720504, 0.134295, 5.843929], [2.720504, 0.134295, 13.635834], [0.010496, 2.865295, 5.843929], [0.010496, 2.865295, 13.635834], [0.010496, 2.865295, 21.427739], [1.190529, 1.540457, 23.065985], [1.190529, 1.540457, 30.811003], [1.190529, 1.540457, 38.556021], [3.945173, 1.21418, 23.362128], [3.945173, 1.21418, 31.107146], [3.945173, 1.21418, 38.852164], [3.945173, 1.21418, 46.597182], [1.516827, 4.24782, 23.365858], [1.516827, 4.24782, 31.110876], [1.516827, 4.24782, 38.855894], [4.271471, 3.921543, 23.662001], [4.271471, 3.921543, 31.407019], [4.271471, 3.921543, 39.152037], [4.271471, 3.921543, 0.298008], [0.170829, 0.255725, 25.300248], [0.170829, 0.255725, 33.045266], [0.170829, 0.255725, 40.790284], [2.477437, 2.557634, 25.300248], [2.477437, 2.557634, 33.045266], [2.477437, 2.557634, 40.790284], [1.190529, 1.540457, 27.53451], [1.190529, 1.540457, 35.279528], [1.190529, 1.540457, 43.024546], [3.945173, 1.21418, 27.238367], [3.945173, 1.21418, 34.983385], [3.945173, 1.21418, 42.728403], [1.516827, 4.24782, 27.234637], [1.516827, 4.24782, 34.979655], [1.516827, 4.24782, 42.724673], [4.271471, 3.921543, 26.938494], [4.271471, 3.921543, 34.683512], [4.271471, 3.921543, 42.42853], [5.291171, 5.206275, 21.427739], [5.291171, 5.206275, 29.172757], [5.291171, 5.206275, 36.917775], [5.291171, 5.206275, 44.662793], [2.984563, 2.904366, 29.172757], [2.984563, 2.904366, 36.917775], [2.984563, 2.904366, 44.662793], [-0.0, -0.0, 23.363993], [-0.0, -0.0, 31.109011], [-0.0, -0.0, 38.854029], [2.731, 2.731, 23.363993], [2.731, 2.731, 31.109011], [2.731, 2.731, 38.854029], [2.731, 2.731, -0.0], [-0.0, -0.0, 27.236502], [-0.0, -0.0, 34.98152], [-0.0, -0.0, 42.726538], [2.731, 2.731, 27.236502], [2.731, 2.731, 34.98152], [2.731, 2.731, 42.726538], [2.78313, 5.410815, 25.300248], [2.78313, 5.410815, 33.045266], [2.78313, 5.410815, 40.790284], [0.065265, 2.66761, 25.300248], [0.065265, 2.66761, 33.045266], [0.065265, 2.66761, 40.790284], [2.67887, 0.051185, 21.427739], [2.67887, 0.051185, 29.172757], [2.67887, 0.051185, 36.917775], [2.67887, 0.051185, 44.662793], [5.396735, 2.79439, 29.172757], [5.396735, 2.79439, 36.917775], [5.396735, 2.79439, 44.662793]]}, "structure_after_relaxing_A": {"symbols": ["O", "O", "O", "O", "O", "O", "O", "O", "O", "O", "O", "O", "O", "O", "O", "O", "O", "O", "O", "O", "O", "O", "O", "O", "O", "O", "O", "O", "O", "O", "O", "O", "O", "Ta", "Ta", "Ta", "Ta", "Ta", "Ta", "Ta", "Ta", "Ta", "Ta", "Ta", "Na", "Na", "Na", "Na", "Na", "Na", "Na", "Na", "Na", "Na", "Na", "O", "O", "O", "O", "O", "O", "O", "O", "O", "O", "O", "O", "O", "O", "O", "O", "O", "O", "O", "O", "O", "O", "O", "O", "O", "O", "O", "O", "O", "O", "O", "O", "O", "O", "O", "O", "O", "O", "O", "Ti", "Ti", "Ti", "Ti", "Ti", "Ti", "Ti", "Ti", "Ti", "Ti", "Ti", "Ti", "Ti", "Sr", "Sr", "Sr", "Ca", "Ca", "Ca", "Sr", "Sr", "Sr", "Sr", "Ca", "Ca", "Ca"], "cell": [[5.462, 0.0, 0.0], [0.0, 5.462, 0.0], [0.0, 0.0, 46.599047]], "positions": [[1.149531, 1.546827, 46.252639], [1.131083, 1.597935, 7.529283], [1.122247, 1.601287, 15.299929], [3.862083, 1.133065, 8.054526], [3.843077, 1.114995, 15.81068], [1.505856, 4.221911, 46.396355], [1.599917, 4.328935, 7.529283], [1.59697, 4.328063, 15.35438], [4.330917, 3.864065, 8.054526], [4.331477, 3.858311, 15.849684], [0.346296, 0.112168, 1.960012], [0.360154, 0.078782, 9.739881], [0.320122, 0.150682, 17.52261], [2.39113, 2.747791, 1.945314], [2.370846, 2.809782, 9.739881], [2.391813, 2.729556, 17.523563], [1.126479, 1.592622, 4.176968], [1.131083, 1.597935, 11.950479], [1.13858, 1.5998, 19.781418], [3.84632, 1.111906, 3.662931], [3.862083, 1.133065, 11.425236], [3.84136, 1.098436, 19.334247], [1.589498, 4.321074, 4.137624], [1.599917, 4.328935, 11.950479], [1.657075, 4.375739, 19.575351], [4.333974, 3.859051, 3.625104], [4.330917, 3.864065, 11.425236], [4.352749, 3.847061, 19.183474], [5.095098, 5.368152, 5.849812], [5.101846, 5.383218, 13.635834], [3.087381, 2.659601, 5.844511], [3.091154, 2.652218, 13.635834], [3.012105, 2.829126, 21.413329], [-0.012909, 0.041926, 0.052851], [0.0, 0.0, 7.791905], [-0.004212, 0.009807, 15.576676], [2.731, 2.731, 7.791905], [2.735609, 2.727719, 15.579763], [-0.004956, 0.027448, 3.924818], [0.0, 0.0, 11.687857], [-0.007272, -0.036274, 19.47122], [2.742555, 2.747717, 3.878321], [2.731, 2.731, 11.687857], [2.714725, 2.720777, 19.483796], [2.732318, 5.370031, 1.934469], [2.741496, 5.327705, 9.739881], [2.72506, 5.34486, 17.512569], [5.478551, 2.671785, 1.914081], [5.451504, 2.596705, 9.739881], [5.470846, 2.596068, 17.504436], [2.71484, 0.142708, 5.836146], [2.720504, 0.134295, 13.635834], [0.012733, 2.876159, 5.846672], [0.010496, 2.865295, 13.635834], [-0.054802, 2.748533, 21.638699], [1.294499, 1.476198, 23.14695], [1.190529, 1.540457, 30.811003], [1.198645, 1.553008, 38.553767], [4.023524, 1.283934, 23.483554], [3.945173, 1.21418, 31.107146], [3.961866, 1.228105, 38.884902], [3.852221, 1.140098, 46.76156], [1.501311, 4.224145, 23.348865], [1.516827, 4.24782, 31.110876], [1.529297, 4.265391, 38.820206], [4.229545, 4.004376, 23.69347], [4.271471, 3.921543, 31.407019], [4.28505, 3.934434, 39.149337], [4.266502, 3.877417, 0.227372], [0.219909, 0.221769, 25.326309], [0.170829, 0.255725, 33.045266], [0.216848, 0.215864, 40.787736], [2.452794, 2.605417, 25.328016], [2.477437, 2.557634, 33.045266], [2.43989, 2.607562, 40.782227], [1.207801, 1.556277, 27.559639], [1.190529, 1.540457, 35.279528], [1.176287, 1.526665, 43.007328], [3.9677, 1.227599, 27.21649], [3.945173, 1.21418, 34.983385], [3.933833, 1.195863, 42.617571], [1.547689, 4.271853, 27.293734], [1.516827, 4.24782, 34.979655], [1.497357, 4.227956, 42.828156], [4.299924, 3.926098, 26.947725], [4.271471, 3.921543, 34.683512], [4.265311, 3.907097, 42.424381], [5.25886, 5.292576, 21.415309], [5.280302, 5.21191, 29.182204], [5.291171, 5.206275, 36.917775], [5.195139, 5.289401, 44.65558], [3.002109, 2.899466, 29.183431], [2.984563, 2.904366, 36.917775], [3.060496, 2.783483, 44.651867], [-0.021467, -0.061007, 23.422225], [0.0, 0.0, 31.109011], [-0.022655, -0.041634, 38.846688], [2.67922, 2.680205, 23.405305], [2.731, 2.731, 31.109011], [2.688037, 2.709104, 38.858935], [2.74133, 2.782187, 0.070645], [-0.043405, -0.055951, 27.245778], [0.0, 0.0, 34.98152], [0.017637, 0.066907, 42.701093], [2.66125, 2.708491, 27.265332], [2.731, 2.731, 34.98152], [2.782444, 2.772707, 42.747851], [2.749367, 5.395187, 25.324155], [2.78313, 5.410815, 33.045266], [2.76642, 5.3963, 40.780099], [-0.026868, 2.595703, 25.285557], [0.065265, 2.66761, 33.045266], [0.03993, 2.642721, 40.773778], [2.709469, 0.044695, 21.554792], [2.676283, 0.051244, 29.186269], [2.67887, 0.051185, 36.917775], [2.697457, 0.11774, 44.642071], [5.376545, 2.778297, 29.183525], [5.396735, 2.79439, 36.917775], [5.482714, 2.906468, 44.610846]]}}, "run_times": ["r²SCAN relaxation of a strained layer in the DFT code, 4 runs (20 atoms): 26 to 76 s each on 16 vCPUs (AMD EPYC).", "r²SCAN bands and permittivity of a strained layer in the DFT code, 2 runs (20 atoms): 64 to 69 s each on 16 vCPUs (AMD EPYC).", "r²SCAN, HSE06, dielectric-dependent hybrid and spin–orbit levels of a strained layer in the DFT code, 2 runs (20 atoms): 83 to 105 s each on 16 vCPUs (AMD EPYC).", "r²SCAN relaxation of the superlattice (120 atoms): 305 s on 16 vCPUs (AMD EPYC)."]}